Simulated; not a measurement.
{"formula": "BaV2O6", "space_group": "P2_1/c", "property": "relaxed structure and formation energy", "method": {"name": "r²SCAN", "program": "dft", "known_error": "On oxides and halides in our tests, it missed measured formation enthalpies by 0.07 eV per atom and volumes by 1% on average. Its competing phases and elements may have used any of our builds. Put on one zero, their energies agreed within 0.13 meV per atom in nine of ten, but about one magnetic run in fifty ended in another state."}, "notes": ["A learned potential took the relaxation's first steps, and DFT finished it. No distortion of lower symmetry was looked for, except any that an order of spins or orbitals brings, so the crystal may be unstable against one.", "The hull is built from a list of measured and predicted phases of these elements, in the same method. Most of those were relaxed by a learned potential and then loosely by DFT, which in a few left the potential's cell as it was.", "In our tests the cohesive energies of 22 transition metals missed by 0.4 eV per atom on average, and a compound carries its elements' errors in proportion.", "A label such as O1 counts that element's sites, in the structure's order.", "The formation energy is relative to bcc Ba, bcc V and O₂ molecules.", "In our tests on thirteen oxides of pentavalent V, the gap in r²SCAN was from 13% narrower than the measured one to 30% wider, and more often wider."], "values": {"formation_energy_eV_per_atom": -2.817, "energy_above_hull_meV_per_atom": 26, "cohesive_energy_eV_per_atom": 5.98, "band_gap_eV": 2.55, "gap_is_direct": true, "least_direct_gap_eV": 2.55, "density_g_per_cm3": 4.64, "volume_Å3_per_atom": 13.32, "magnetic_order": "none", "dimensions_of_bonding": 3, "is_polar": false, "nearest_neighbours_Å": {"V–O": 1.63, "Ba–O": 2.73}, "neighbours": {"Ba": "14 O at 2.73 to 3.47 Å and 2 V at 3.48 Å [2 more O at 3.98 Å]", "V": "5 O at 1.63 to 1.97 Å [VO₅ square pyramid]", "O1": "1 V at 1.63 Å and 3 Ba (1 at 2.88, 1 at 3.24 and 1 at 3.47 Å)", "O2": "2 V at 1.76 and 1.89 Å (149° apart) and 1 Ba at 3.10 Å", "O3": "2 V at 1.81 and 1.97 Å (103° apart) and 2 Ba at 2.73 and 2.74 Å"}, "shortest_distances_of_other_pairs_Å": {"V–V": 2.95}, "lowest_mixture_of_other_formulas": [{"formula": "Ba3V4O13", "space_group": "C2/c", "share_of_atoms": 0.741, "formation_energy_eV_per_atom": -2.955, "structure_is_from": "the Materials Project"}, {"formula": "V2O5", "space_group": "P4/n", "share_of_atoms": 0.259, "formation_energy_eV_per_atom": -2.478, "structure_is_from": "our own calculations"}], "energy_above_that_mixture_meV_per_atom": 14}, "measured": ["Measured on BaV2O6 (C222): formation enthalpy -2280 kJ/mol (298 K, thermochemical tables).", "Measured on BaV2O6 (C222): formation enthalpy -2282 kJ/mol (298 K)."], "structure": {"cell": {"a": 4.563, "b": 5.302, "c": 9.934, "beta": 93.85}, "sites": [["Ba", "2a", 0, 0, 0], ["V", "4e", 0.4071, 0.029, 0.3559], ["O", "4e", 0.0488, 0.0395, 0.3491], ["O", "4e", 0.4886, 0.6551, 0.716], ["O", "4e", 0.4976, 0.7182, 0.9766]], "relaxed_in": "r²SCAN", "before_relaxation": {"source": "a guess, made by putting other elements into another crystal's structure, and relaxing or resizing it with learned potentials", "space_group": "P2_1/c", "cell": {"a": 4.356, "b": 5.491, "c": 9.762, "beta": 91.7}, "sites": [["Ba", "2a", 0, 0, 0], ["V", "4e", 0.411, 0.0394, 0.3542], ["O", "4e", 0.032, 0.0519, 0.3487], ["O", "4e", 0.4962, 0.6407, 0.7096], ["O", "4e", 0.4961, 0.7083, 0.9726]]}}, "notes_on_the_results": {"notes": ["Through its 14 O, Ba shares faces with 2 Ba and 2 V, edges with 6 Ba and 6 V, and corners with 4 V. Through its 5 O, V shares a face with 1 Ba, edges with 3 Ba and 1 V, and corners with 2 Ba and 2 V (V–O–V 149°).", "The crystal lies 26 meV per atom above another structure of this formula, one from the Materials Project in space group C222. That structure has a formation energy of −2.843 eV per atom and 15.8 Å³ per atom, and is listed with 27 atoms in its primitive cell. On its own mesh of k-points, that structure's gap is 3.1 eV in r²SCAN. The Materials Project or the COD lists a sample in that space group.", "The V₂O₅ in the mixture lies 12 meV per atom below a measured form, which is in space group Pmmn (COD 2020756).", "No moments survive from a start with parallel spins.", "The band gap is direct, at Γ."]}, "run_times": {"relaxation_and_ground_state": ["The learned potential PET-OMat, first guess at the structure, which DFT may not use (18 atoms): 8 s on 4 vCPUs (Intel Xeon).", "r²SCAN single point (18 atoms, 40 k-points, spin-polarised): 22 s on 4 vCPUs (AMD EPYC).", "r²SCAN single point (18 atoms, 168 k-points): 13 s on 16 vCPUs (AMD EPYC).", "r²SCAN relaxation (18 atoms, 40 k-points, 8 steps): 8 s on 16 vCPUs (AMD EPYC).", "r²SCAN single point with band energies (18 atoms, 40 k-points, bands at 109 k-points): 13 s on 16 vCPUs (AMD EPYC).", "r²SCAN single point with band energies (18 atoms, 40 k-points, bands at 22 k-points): 14 s on 4 vCPUs (AMD EPYC).", "Together these used 12 vCPU-minutes."]}}